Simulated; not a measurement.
{"material": "amorphous Hf₅₂Al₂₄Zr₂₄ oxide", "family": "amorphous high-κ oxides", "design": {"base": "Hf", "second": "Zr", "second_percent": 24, "third": "Al", "third_percent": 24, "fourth": null, "fourth_percent": 0, "nitrogen": 0}, "nominal_atomic_percent": {"Al": 8.33, "Hf": 18.06, "O": 65.28, "Zr": 8.33}, "method": "One cell of this glass, which learned potentials quenched from the melt and DFT then relaxed. One cell's values scatter about the glass's. Springs kept the hot anions from pairing. So fast a quench leaves more disorder than a real glass has, and the composition may really crystallise or unmix. VASP then calculated the cells in r²SCAN+rVV10 at one k-point, without spin. A cell counts as relaxed if no force is over 0.15 eV/Å. A learned potential proposes how the ions follow a strain or a field, and directions in which it slides are pinned. That can leave one cell's modulus a fifth too high. The moduli are Voigt's averages, an upper bound. Neighbours are counted within 1.32 times the cation's usual distance to its three nearest anions, and their means are over the cations. The mean bond length averages each kind of bond's median. The formation energy is from the elements' crystals and molecules, whose runs had their own cutoff and k-meshes, with no correction. The electrons' responses are plain r²SCAN's. The spectrum is of independent electrons on a finer mesh, with the empty bands raised by HSE06's shift. Tauc's line is fitted where α is 30,000 to 200,000 per cm, and no gap is given where it ends well below the cells' lowest transitions. The index is at 633 nm, from ε∞ in a finite field, with that spectrum's dispersion.", "check_against_measurements": {"summary": "Against measurements on dense films and bulk glasses of oxides and oxynitrides, this method's mean error, and its root-mean-square error in a change, were: density 1% low and 5% (45 cases); Young's modulus 18% low and 21% (29 cases); index 1% high and 3% (34 cases); dielectric constant κ 3% low and 37% (76 cases); Tauc gap 13% low and 23% (31 cases, and 1 with no value). Over amorphous materials of all sorts, they were 1% high and 2% for 50 bond lengths, and 1% high and 13% for 53 coordination numbers. No formation energy or thermal conductivity was compared.", "properties": {"density": {"bar": "met", "least_change_taken_as_resolved": "12%"}, "Young's modulus": {"bar": "missed, with an error in a change of 21% (23% among films), against a bar of 11% and 64% for predicting no change", "least_change_taken_as_resolved": "26%"}, "refractive index": {"bar": "missed, with an error in a change of 4.1% among films, against a bar of 3.5% and 19% for predicting no change", "least_change_taken_as_resolved": "7%"}, "dielectric constant κ": {"bar": "missed, with an error in a change of 37% (45% among films), against a bar of 15% and 90% for predicting no change", "least_change_taken_as_resolved": "57%"}, "Tauc gap": {"bar": "missed, with an error in a change of 23%, against a bar of 9% and 39% for predicting no change", "least_change_taken_as_resolved": "26%"}, "mean bond length": {"bar": "missed, with an error in a change of 2.7% among films, against a bar of 2% and 22% for predicting no change", "least_change_taken_as_resolved": "4%"}, "mean coordination number": {"bar": "missed, with an error in a change of 13% (15% among films), against a bar of 10% and 69% for predicting no change", "least_change_taken_as_resolved": "17%"}}}, "atoms_in_the_cell": {"Al": 8, "Hf": 18, "O": 64, "Zr": 8}, "density_g_per_cm3": 7.606, "youngs_modulus_gpa": 176.532, "mean_coordination": 6.235, "mean_bond_length_angstrom": 2.063, "formation_energy_ev_per_atom": -3.622, "static_dielectric_constant": 19.91, "refractive_index": 2.074, "tauc_gap_ev": 5.516, "bulk_modulus_gpa": 143.551, "shear_modulus_gpa": 68.157, "electronic_dielectric_constant": 4.18, "hse06_gap_between_levels_at_gamma_ev": 5.174, "failures": [], "structure_from_the_learned_potential": {"cubic_cell_side_angstrom": 10.48, "positions_angstrom": {"Al": [[5.966, 5.433, 9.567], [3.083, 8.953, 3.149], [2.261, 5.925, 3.178], [0.626, 5.565, 5.681], [10.136, 5.143, 2.661], [7.612, 2.584, 9.414], [5.349, 2.887, 0.268], [2.804, 3.357, 1.948]], "Hf": [[2.789, 7.535, 5.957], [0.455, 0.183, 2.476], [9.833, 2.677, 7.348], [7.343, 10.402, 7.053], [7.263, 4.589, 1.997], [7.716, 7.504, 0.996], [9.348, 10.124, 10.146], [10.291, 7.918, 7.908], [4.966, 2.458, 7.672], [4.184, 0.496, 5.159], [9.527, 5.391, 9.587], [3.35, 0.719, 0.544], [0.44, 2.651, 0.205], [4.6, 8.46, 9.363], [0.204, 10.156, 5.475], [4.482, 6.302, 1.315], [7.531, 5.034, 6.863], [4.77, 4.468, 4.698]], "O": [[8.489, 3.442, 5.991], [0.946, 6.387, 9.499], [4.507, 10.062, 3.314], [7.146, 1.111, 3.237], [6.018, 3.692, 9.061], [3.357, 3.764, 7.685], [7.142, 8.964, 5.573], [2.236, 5.737, 4.908], [7.344, 6.421, 5.443], [0.466, 3.781, 8.839], [3.164, 7.659, 0.278], [8.908, 0.89, 6.081], [9.821, 1.147, 1.132], [5.471, 4.54, 0.868], [3.507, 1.064, 7.027], [6.016, 9.109, 8.023], [1.227, 6.597, 6.98], [10.222, 9.137, 1.292], [1.645, 1.285, 9.786], [4.404, 1.871, 9.618], [3.332, 9.945, 9.33], [4.243, 2.283, 1.593], [0.976, 6.403, 2.047], [6.234, 6.352, 2.296], [0.588, 3.835, 6.061], [1.274, 4.064, 3.151], [7.382, 8.559, 2.821], [6.845, 1.45, 8.304], [5.864, 1.156, 5.976], [7.614, 9.582, 0.494], [7.107, 2.603, 0.641], [4.572, 6.409, 5.392], [6.343, 6.233, 7.977], [10.013, 6.048, 4.411], [4.963, 9.964, 0.71], [3.619, 4.824, 2.662], [10.271, 1.618, 4.012], [9.707, 8.376, 5.992], [8.887, 3.792, 3.084], [5.882, 7.289, 0.004], [1.403, 9.182, 6.926], [1.912, 8.557, 4.428], [7.636, 5.506, 10.477], [9.972, 4.359, 0.844], [3.469, 7.277, 2.825], [1.756, 1.844, 1.85], [8.851, 9.535, 8.215], [5.778, 3.95, 6.352], [3.848, 7.548, 7.75], [9.821, 9.53, 3.781], [4.255, 9.072, 5.739], [6.322, 3.868, 3.652], [4.143, 5.623, 9.711], [3.571, 2.779, 4.661], [0.672, 9.216, 9.369], [1.996, 0.588, 4.502], [2.23, 3.891, 0.327], [8.712, 6.284, 2.326], [8.446, 3.9, 8.497], [0.805, 1.356, 6.772], [2.193, 9.694, 1.773], [9.218, 6.135, 7.625], [9.339, 1.683, 9.256], [9.272, 7.46, 10.055]], "Zr": [[5.801, 7.684, 6.46], [2.46, 4.863, 8.997], [8.601, 7.718, 4.355], [2.014, 0.245, 8.106], [1.164, 7.832, 0.52], [6.359, 10.156, 2.192], [8.294, 2.305, 4.276], [1.513, 2.635, 4.688]]}}, "structure_relaxed_by_dft": {"cubic_cell_side_angstrom": 10.42, "positions_angstrom": {"Al": [[5.913, 5.419, 9.509], [3.035, 8.929, 3.198], [2.221, 5.875, 3.241], [0.439, 5.592, 5.876], [10.085, 5.118, 2.697], [7.554, 2.576, 9.368], [5.281, 2.88, 0.268], [2.761, 3.352, 1.953]], "Hf": [[2.769, 7.475, 5.952], [0.396, 0.185, 2.449], [9.751, 2.626, 7.281], [7.326, 10.362, 6.968], [7.264, 4.535, 1.956], [7.696, 7.469, 0.955], [9.299, 10.08, 10.053], [10.255, 7.873, 7.906], [4.949, 2.436, 7.618], [4.201, 0.539, 5.063], [9.449, 5.344, 9.5], [3.293, 0.714, 0.555], [0.434, 2.666, 0.203], [4.637, 8.464, 9.326], [0.309, 10.014, 5.423], [4.458, 6.272, 1.357], [7.491, 5.008, 6.762], [4.795, 4.423, 4.636]], "O": [[8.437, 3.427, 5.935], [0.873, 6.359, 9.574], [4.46, 10.045, 3.217], [7.088, 1.082, 3.218], [5.956, 3.668, 9.039], [3.316, 3.717, 7.632], [7.146, 8.921, 5.515], [2.061, 5.769, 4.959], [7.249, 6.388, 5.366], [0.457, 3.767, 8.792], [3.193, 7.642, 0.309], [8.871, 0.931, 6.017], [9.734, 1.141, 1.11], [5.413, 4.518, 0.891], [3.545, 1.012, 6.966], [6.035, 9.077, 7.962], [1.376, 6.494, 7.151], [10.079, 9.024, 1.286], [1.602, 1.265, 9.737], [4.346, 1.848, 9.563], [3.283, 9.869, 9.291], [4.2, 2.27, 1.602], [0.97, 6.361, 2.084], [6.218, 6.295, 2.324], [0.556, 3.816, 6.072], [1.289, 4.035, 3.142], [7.337, 8.527, 2.751], [6.804, 1.44, 8.258], [5.887, 1.187, 5.9], [7.553, 9.544, 0.413], [7.05, 2.585, 0.66], [4.513, 6.324, 5.374], [6.384, 6.212, 7.943], [9.895, 5.981, 4.432], [4.934, 9.909, 0.637], [3.609, 4.795, 2.723], [10.252, 1.605, 3.978], [9.73, 8.242, 5.954], [8.873, 3.755, 3.063], [5.853, 7.239, 0.026], [1.437, 9.087, 6.945], [1.807, 8.551, 4.45], [7.574, 5.456, 0.0], [9.854, 4.347, 0.825], [3.413, 7.246, 2.88], [1.726, 1.824, 1.826], [8.897, 9.554, 8.089], [5.755, 3.924, 6.331], [3.913, 7.548, 7.682], [9.725, 9.479, 3.774], [4.239, 9.004, 5.584], [6.36, 3.78, 3.645], [4.099, 5.611, 9.641], [3.583, 2.757, 4.654], [0.678, 9.142, 9.375], [2.054, 0.586, 4.478], [2.204, 3.899, 0.332], [8.695, 6.266, 2.286], [8.366, 3.887, 8.428], [0.827, 1.336, 6.684], [2.137, 9.621, 1.783], [9.384, 5.95, 7.368], [9.275, 1.7, 9.206], [9.056, 7.423, 9.763]], "Zr": [[5.764, 7.653, 6.393], [2.413, 4.899, 8.877], [8.56, 7.672, 4.296], [2.026, 0.27, 8.056], [1.22, 7.811, 0.59], [6.328, 10.118, 2.107], [8.23, 2.272, 4.255], [1.501, 2.627, 4.721]]}}, "run_times": ["melt and quench on the learned potential PET-MAD-S 1.6 (with VASP's single points, to correct its pressure), 6 runs (98 to 103 atoms): 6,164 to 8,013 s each on 4 vCPUs (AMD EPYC).", "r²SCAN+rVV10 relaxation in VASP, 6 runs (98 to 103 atoms): 296 to 841 s each on 16 vCPUs (AMD EPYC, Intel Xeon).", "r²SCAN response to a field in VASP, 4 runs (98 to 101 atoms): 736 to 2,534 s each on 16 vCPUs (AMD EPYC, Intel Xeon).", "r²SCAN+rVV10 force constants in VASP, 4 runs (98 to 101 atoms): 686 to 895 s each on 16 vCPUs (AMD EPYC).", "r²SCAN+rVV10 elastic constants in VASP, 6 runs (98 to 103 atoms): 698 to 1,223 s each on 16 vCPUs (AMD EPYC, Intel Xeon).", "HSE06 levels in VASP, 4 runs (98 to 101 atoms): 194 to 295 s each on 16 vCPUs (AMD EPYC, Intel Xeon).", "r²SCAN optical spectrum in VASP, 4 runs (98 to 101 atoms): 548 to 759 s each on 16 vCPUs (AMD EPYC)."]}